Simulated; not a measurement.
{"property": "how strain changes a hop's barrier", "host": "fluorite-type CaF2", "formula": "CaF2", "defect": "Al on a site of Ca paired with a vacancy of Ca", "symbol": "Al_Ca–v_Ca", "method": "Plane-wave PAW DFT, in a supercell of 120 sites with one k-point away from Γ, Gaussian smearing of 0.01 eV and no symmetry, at 0 K and without vibrations, dispersion or spin–orbit coupling. The starts are the lowest form and the highest saddle of the lowest path for long-range travel that a search with elastic bands had found in r²SCAN, without strain and with an older build. That path keeps the vacancy within 5.5 Å of the guest. r²SCAN relaxed the atoms to 0.005 eV/Å without strain, and to 0.01 at each strain of the series. The saddle, to twice those forces, came from a minimum-mode search that tested its curvature and order once but not its ends, and was mostly followed by relaxations across that mode and our own Newton steps along it. HSE06 and PBEsol each moved the atoms again, without strain. Each method has its own lattice and elastic constants, and its cutoff's middle is 570 eV in r²SCAN, 510 eV in HSE06 and 510 eV in PBEsol. Each relaxed cell was searched for lower electronic states. A strained one starts from the unstrained structure and magnetic order, so another form may come lower under strain. Dipoles come from the stress less the perfect supercell's, averaged over the defect's own symmetry. Charged formation energies have Kumagai and Oba's correction, with r²SCAN's static permittivity and its slope in the strain. Their dipoles take the band edge's own slope, in place of the program's estimated offset. A barrier is a plain difference of energies.", "known_error": "This kind missed its check against measurements. The main methods missed five measured migration volumes, all small, by 93% of their mean size on average. Only one was in a host with a gap, germanium, where r²SCAN has the right sign but over twice the size. No saddle's anisotropy was checked. A migration volume can depend on the supercell's size, mostly in oxides and Ge. In r²SCAN a larger supercell changed 13 of 77 migration volumes by over 10% and 0.5 Å³, with a median of 19% among those. Ten of them were among the 32 in oxides, and two among the five in Ge.", "definitions": "Strain and stress are positive in tension. The conventional cell's a lies along x and its b in the plane of x and y, and tensors are listed as xx, yy, zz, yz, xz and xy. The elastic dipole is minus the formation energy's slope in the strain, with the atoms' chemical potentials fixed. The relaxation volume is that energy's slope in the pressure, where 1 Å³ is 6.24 meV/GPa. It's the crystal's change of volume at a fixed number of sites. An atom's listed neighbours are only its nearest, and may leave out bonds that are over about a tenth longer. So these volumes and the series leave out the new site that a vacancy's atom may take elsewhere, which its formation volume and enthalpy would include. A charged defect's values depend on where its electrons go, and have the Fermi level tied to the valence band's top unless they name the conduction band. Where a strain splits either edge, dipoles and slopes take its mean. The barrier is the saddle's energy over the lowest form's, which needn't lie beside it, and leaves out the defect's formation. The migration dipole is the saddle's less the mean over the lowest form's orientations, and a positive migration volume means that pressure raises the barrier. Under biaxial strain the crystal is a film on the named plane with a free face, and under uniaxial stress a bar along the named direction with free sides, both by linear elasticity. Slopes are for the printed orientation under each equivalent plane or direction. The series takes at each sign the one that lowers the energy most, as if the defect could turn, and does so for the form and the saddle separately, so it gives the easiest copy of this hop, which needn't be enough for long-range travel. The barrier's slopes hold only while a strain splits the lowest form's orientations by less than kT.", "notes": ["Another form lay within 0.15 eV of the lowest, and could fall below it under strain.", "This charge needn't be the stable one at a given Fermi level."], "host_crystal": {"space_group": "Fm-3m", "a_b_c_Å": {"r²SCAN": [5.438, 5.438, 5.438], "HSE06": [5.468, 5.468, 5.468], "PBEsol": [5.42, 5.42, 5.42]}, "volume_per_atom_Å3": {"r²SCAN": 13.4, "HSE06": 13.62, "PBEsol": 13.27}, "bulk_modulus_GPa": {"r²SCAN": 89, "HSE06": 83, "PBEsol": 86}, "elastic_constants_in_r²SCAN_GPa": {"C11": 172, "C12": 48, "C44": 35}, "band_gap_eV": {"r²SCAN": 8.03, "HSE06": 9.34, "PBEsol": 7.24}, "gap_under_pressure_meV_per_GPa": {"r²SCAN": 67.1, "HSE06": 76.0, "PBEsol": 67.5}}, "lowest_form": {"charge": -1, "net_spin_μB": 0, "structure_in_r²SCAN": {"point_group_within_0.1_Å": "m", "in_words": "One Al has 6 F at 1.76 to 1.97 Å, and lies 0.38 Å from a site of Ca, which in the perfect crystal has 8 neighbours at a mean 2.35 Å. A site of Ca, which in the perfect crystal has 8 neighbours at a mean 2.35 Å, is empty, with 6 F at 2.51 to 2.62 Å, 1 F at 2.91 Å and 1 F at 3.19 Å from its middle. The host's other largest moves are F by 0.95 Å, F by 0.85 Å, F by 0.63 Å and F by 0.60 Å.", "nearest_atoms_Å": ["Al -1.42 -1.41 -0.17", "F -0.56 -0.51 1.08", "F -2.73 -0.24 -0.66", "F -0.25 -2.72 -0.65", "F -2.37 -2.34 1.12", "F -0.50 -0.50 -1.50", "F -2.56 -2.55 -1.30", "F 2.82 -0.08 1.63", "F -0.06 2.85 1.64", "F 2.87 -0.04 -1.34", "F -0.05 2.87 -1.32", "F 2.91 2.88 1.64", "F 2.93 2.92 -1.36"]}, "Bader_charges_and_volumes_in_r²SCAN": "Al +2.65 e and 3.2 Å³; the perfect host's Ca +1.69 e and 11.3 Å³; the perfect host's F -0.85 e and 14.4 Å³", "elastic_dipole_eV": {"r²SCAN": [4.8, 4.8, 4.5, -0.4, -0.4, -1.4], "HSE06": [5.9, 5.4, 6.1, -0.7, 0.0, -1.3], "PBEsol": [5.2, 5.2, 5.0, -0.4, -0.4, -1.4]}, "relaxation_volume_Å3": {"r²SCAN": 8.5, "HSE06": 11.1, "PBEsol": 9.6}, "relaxation_volume_with_the_Fermi_level_at_the_conduction_band_Å3": {"r²SCAN": -2.3, "HSE06": -1.1, "PBEsol": -1.2}}, "saddle": {"charge": -1, "net_spin_μB": 0, "structure_in_r²SCAN": {"point_group_within_0.1_Å": "1", "in_words": "One Al has 6 F at 1.81 to 1.85 Å, and lies 0.19 Å from a site of Ca, which in the perfect crystal has 8 neighbours at a mean 2.35 Å. One F has 1 Al at 1.81 Å, 1 Ca at 2.26 Å and 1 Ca at 2.56 Å, and lies 0.93 Å from a site of F, which in the perfect crystal has 4 neighbours at a mean 2.35 Å. One Ca lies between the sites, with 1 F at 2.09 Å and 4 F at 2.26 to 2.42 Å. A site of Ca, which in the perfect crystal has 8 neighbours at a mean 2.35 Å, is empty, with 6 F at 2.30 to 2.56 Å and 2 F at 2.98 to 3.03 Å from its middle. A site of Ca, which in the perfect crystal has 8 neighbours at a mean 2.35 Å, is empty, with 6 F at 2.29 to 2.66 Å and 2 F at 2.94 to 3.03 Å from its middle. The host's other largest moves are F by 0.84 Å, F by 0.83 Å, F by 0.83 Å and F by 0.78 Å.", "nearest_atoms_Å": ["F 0.00 1.16 0.01", "Ca -0.64 -0.86 -0.80", "Al 1.18 1.81 1.22", "F 0.45 0.70 2.46", "F 2.42 0.69 0.52", "F 2.37 2.60 2.40", "F 0.00 3.05 1.94", "F 1.91 3.02 0.03", "F -0.29 -2.79 -0.10", "F -0.44 0.37 -2.70", "F -0.46 -2.29 -2.74", "F -2.63 0.27 -0.45", "F 2.48 0.37 -2.92", "F -2.93 -2.40 -0.38", "F 2.51 -2.43 -0.10", "F -3.02 0.38 2.57", "F 2.54 -2.51 -3.04", "F -0.15 -2.48 2.64", "Ca -1.73 1.95 -1.70", "F -3.09 -2.53 2.64"]}, "Bader_charges_and_volumes_in_r²SCAN": "Al +2.65 e and 3.1 Å³; F -0.88 e and 15.2 Å³; Ca +1.69 e and 13.4 Å³", "elastic_dipole_eV": {"r²SCAN": [4.3, 14.3, 5.3, -3.6, 6.5, -3.0], "HSE06": [6.3, 15.1, 7.1, -3.2, 6.1, -3.0], "PBEsol": [5.6, 14.6, 6.4, -3.3, 6.0, -2.9]}, "relaxation_volume_Å3": {"r²SCAN": 14.3, "HSE06": 18.2, "PBEsol": 16.5}, "relaxation_volume_with_the_Fermi_level_at_the_conduction_band_Å3": {"r²SCAN": 3.6, "HSE06": 6.0, "PBEsol": 5.7}}, "hop": {"largest_moves_between_its_ends": "Ca by (-2.5, 0.0, 2.5) Å", "barrier_eV": {"r²SCAN": 1.56, "HSE06": 1.48, "PBEsol": 1.46}, "migration_dipole_eV": {"r²SCAN": [-0.4, 9.6, 0.6, -3.6, 6.5, -3.0], "HSE06": [0.5, 9.3, 1.3, -3.2, 6.1, -3.0], "PBEsol": [0.4, 9.5, 1.3, -3.3, 6.0, -2.9]}, "migration_volume_Å3": {"r²SCAN": 5.9, "HSE06": 7.1, "PBEsol": 6.9}, "slopes_of_the_barrier": {"meV_per_%_of_biaxial_strain": {"(0 0 1)": {"r²SCAN": -89, "HSE06": -91, "PBEsol": -92}, "(0 1 0)": {"r²SCAN": 52, "HSE06": 30, "PBEsol": 36}, "(1 0 0)": {"r²SCAN": -104, "HSE06": -103, "PBEsol": -105}}, "meV_per_%_of_strain_under_uniaxial_stress": {"[1 1 0]": {"r²SCAN": 20, "HSE06": 21, "PBEsol": 20}, "[1 -1 0]": {"r²SCAN": -68, "HSE06": -69, "PBEsol": -67}, "[1 0 -1]": {"r²SCAN": 109, "HSE06": 98, "PBEsol": 99}, "[0 1 1]": {"r²SCAN": 25, "HSE06": 21, "PBEsol": 22}, "[1 0 1]": {"r²SCAN": -81, "HSE06": -82, "PBEsol": -80}, "[0 1 -1]": {"r²SCAN": -80, "HSE06": -74, "PBEsol": -76}}}, "classical_rates_with_an_assumed_prefactor_of_1e13_per_s": {"at_400_°C": {"log10_of_hops_per_s": {"r²SCAN": 1.3, "HSE06": 2.0, "PBEsol": 2.1}, "factor_at_1_GPa_of_pressure": {"r²SCAN": 0.53, "HSE06": 0.47, "PBEsol": 0.48}, "range_of_the_methods_in_decades": 0.7}}}, "agreement_of_the_methods": "Each of the defect's volumes and slopes has 3 methods. Of the 14 that aren't close to zero, they agree on every sign, and their range is a median 13% of the largest size.", "series_in_r²SCAN": {"hydrostatic_pressure": {"volume_change_%": [-1.5, 0.0, 1.5], "pressure_GPa": [1.39, 0.0, -1.29], "lowest_form": {"mean_distance_from_Al_to_its_6_nearest_F_Å": [1.848, 1.848, 1.849], "mean_distance_from_an_empty_site_of_Ca_to_its_neighbours_Å": [2.642, 2.677, 2.713]}, "saddle": {"mean_distance_from_Al_to_its_6_nearest_F_Å": [1.83, 1.833, 1.836], "mean_distance_from_an_empty_site_of_Ca_to_its_neighbours_less_any_that_has_left_its_site_Å": [2.568, 2.593, 2.617]}, "barrier_eV": [1.606, 1.558, 1.508]}, "biaxial_strain_on_(0 0 1)_unless_another_is_named": {"strain_%": [-2.0, -1.0, 0.0, 1.0, 2.0], "stress_GPa": [-4.1, -1.99, 0.0, 1.87, 3.64], "volume_change_per_unit_strain": 1.44, "lowest_form": {"plane": ["(0 1 0)", "(0 1 0)", null, "(0 0 1)", "(0 0 1)"], "mean_distance_from_Al_to_its_6_nearest_F_Å": [1.847, 1.848, 1.848, 1.85, 1.851], "mean_distance_from_an_empty_site_of_Ca_to_its_neighbours_Å": [2.616, 2.646, 2.677, 2.716, 2.757]}, "saddle": {"plane": ["(0 1 0)", "(0 1 0)", null, "(1 0 0)", "(1 0 0)"], "mean_distance_from_Al_to_its_6_nearest_F_Å": [1.828, 1.831, 1.833, 1.836, 1.839], "mean_distance_from_an_empty_site_of_Ca_to_its_neighbours_less_any_that_has_left_its_site_Å": [2.547, 2.569, 2.593, 2.615, 2.639]}, "barrier_eV": [1.436, 1.501, 1.558, 1.456, 1.347]}, "uniaxial_stress_along_[1 1 0]_unless_another_is_named": {"strain_%": [-1.0, 0.0, 1.0], "stress_GPa": [-1.04, 0.0, 1.02], "volume_change_per_unit_strain": 0.38, "lowest_form": {"direction": ["[1 1 0]", null, "[1 -1 0]"], "mean_distance_from_Al_to_its_6_nearest_F_Å": [1.847, 1.848, 1.848], "mean_distance_from_an_empty_site_of_Ca_to_its_neighbours_Å": [2.664, 2.677, 2.685]}, "saddle": {"direction": ["[1 0 -1]", null, "[1 0 1]"], "mean_distance_from_Al_to_its_6_nearest_F_Å": [1.833, 1.833, 1.834], "mean_distance_from_an_empty_site_of_Ca_to_its_neighbours_less_any_that_has_left_its_site_Å": [2.585, 2.593, 2.599]}, "barrier_eV": [1.463, 1.558, 1.495]}}, "run_times": ["r²SCAN relaxation and search for lower states of the perfect supercell, in the DFT code (120 atoms): 142 s on 8 vCPUs (AMD EPYC).", "r²SCAN relaxation and search for lower states, in the DFT code (119 atoms): 123 s on 8 vCPUs (Intel Xeon).", "r²SCAN relaxations and searches for lower states under strain of the perfect supercell, in the DFT code, 8 runs (120 atoms): 189 to 493 s each on 8 vCPUs (AMD EPYC, Intel Xeon).", "r²SCAN relaxations and searches for lower states under strain, in the DFT code (119 atoms): 1,288 s on 8 vCPUs (AMD EPYC 9755).", "r²SCAN saddle search and search for lower states, in the DFT code (119 atoms): 857 s on 8 vCPUs (Intel Xeon).", "r²SCAN saddle searches and searches for lower states under strain, in the DFT code (119 atoms): 2,725 s on 8 vCPUs (Intel Xeon).", "HSE06 relaxation and search for lower states of the perfect supercell, in the DFT code (120 atoms): 22 s on one H200.", "HSE06 relaxation and search for lower states, in the DFT code (119 atoms): 23 s on one H100.", "HSE06 saddle search and search for lower states, in the DFT code (119 atoms): 29 s on one H100.", "PBEsol relaxation and search for lower states of the perfect supercell, in the DFT code (120 atoms): 75 s on 8 vCPUs (AMD EPYC).", "PBEsol relaxation and search for lower states, in the DFT code (119 atoms): 174 s on 8 vCPUs (Intel Xeon).", "PBEsol saddle search and search for lower states, in the DFT code (119 atoms): 65 s on 8 vCPUs (Intel Xeon)."]}